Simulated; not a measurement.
{"material": "amorphous SiO₂/largely crystalline HfO₂ with an oxide layer of 75% Al and 25% Zr", "family": "dipole layers between amorphous silica and largely crystalline hafnia", "design": {"dopant": "Al", "codopant": "Zr", "share": 25}, "added_cations_1e14_per_cm2": {"Al": 5.44, "Zr": 1.81}, "method": "Learned potentials made this structure. NEP89 quenched the two films, and PET-MAD relaxed them, and then, with every mass set to 25 u, melted the middle of the stack at 5000 K, held it at 3200 K for 4.5 ps, cooled it to 1400 K in 9 ps and then to 100 K, and relaxed it. r²SCAN at 500 eV (PAW, Γ point, dipole correction) then relaxed it for up to 12 steps, towards 0.12 eV/Å. Atoms tagged 0 stayed where the potentials put them, and those tagged 2 moved as one body. The undoped stacks' and crystalline oxides' values were calculated beforehand in the DFT code, with the same PAW files. A threshold shift is the vacuum step of a blank, which is the same stack with a layer of HfO₂, less this stack's.", "check_against_measurements": "This method missed its check: for six elements, differences between mean shifts were 0.32 V off, where 0.25 was allowed and predicting no change gives 0.44. That supports a large change's direction, and not its size. The other quantities are unchecked. Measured with Al alone, in other stacks: +40 mV for each 10¹⁴/cm² (Suarez-Segovia et al., IEEE Electron Device Letters), and +0.12 V for 0.56 nm of its oxide (Zheng et al., IEEE Transactions on Electron Devices, 2022). No measured shift was compared for Zr.", "limits": "There is no silicon channel, gate metal or fixed charge, and the layer was put at the interface by hand. The potentials have no explicit long-range electrostatics. PET-MAD's energies favour large dipoles more than r²SCAN's do, so it probably exaggerates differences between layers. The slab's free faces can set its gap. The melt's height is fixed by an assumed volume for each oxide, which the added thickness mostly repeats.", "note": "This is one small glass. Its step scatters from glass to glass by 0.6 to 1.2 V, depending on the layer, so only the mean of many is a prediction. A state's shares are as the DFT code divides it among the atoms, and another division would give other shares.", "zero_of_the_shifts": "The blank only adds HfO₂ to HfO₂, which should shift nothing, yet its vacuum step lies 0.26 ± 0.05 V from that of the stack with no layer, for an unknown cause. So the zero of these shifts is unsure by about that much, and those from the blank were mostly more negative than the measured ones.", "threshold_shift_of_all_cells_V": {"mean": 0.137, "standard_error": 0.077, "cells": 126, "mean_from_the_stack_with_no_layer": 0.397}, "r2SCAN": {"vacuum_step_hafnia_less_silica_eV": -2.299, "slab_gap_eV": 4.171, "highest_filled_state_shares": {"O": 0.95, "Si": 0.02, "Hf": 0.0, "Al": 0.01, "Zr": 0.01}, "lowest_empty_state_shares": {"O": 0.39, "Si": 0.0, "Hf": 0.6, "Al": 0.0, "Zr": 0.0}, "threshold_shift_V": 0.354, "largest_force_left_eV_per_angstrom": 0.425, "dopants": {"Al": {"effective_coordination_number": 3.85, "oxygen_bond_angstrom": 1.768, "share_of_its_oxygens_on_Si": 0.57, "share_of_its_oxygens_on_Hf": 0.43}, "Zr": {"effective_coordination_number": 5.33, "oxygen_bond_angstrom": 2.091, "share_of_its_oxygens_on_Si": 0.33, "share_of_its_oxygens_on_Hf": 0.5}}, "Si_O_Si_bridges": 40, "oxygens_on_one_Si": 16, "O_O_bonds": 0}, "structure_from_the_learned_potentials": {"cell_angstrom": [10.5, 10.5, 29.0], "elements": "O O O O O Si Si O Si Si Si Si O O O O O O Si O O O Si O Si Si O Si Si O O O O O O Si O O O O Si O O O O Si Si Si O O O Si Si Si O O O O O O O Si O O O Si O O Si Si O O Hf Hf O Hf Hf O Hf O O O O O Hf O O O O Hf O O Hf Hf Hf Hf Hf O Hf O O Hf Hf O O O O O O O O Hf O O Hf O Hf O O O O O Hf O O Hf O O O O O Hf O O O O Hf O Hf O O O Hf O O Al Al O O Al O O Al Al Zr O O O Zr O O O Al O O", "tags": "111000101010110100111100010011000101110011101011010100111101110001110000212121122211121111122121111122212111222222222221211111122122211121121222111111111111111111111", "positions_angstrom": [[7.376, 0.472, 10.095], [1.276, 7.709, 10.037], [9.144, 10.097, 13.89], [3.056, 2.138, 5.475], [9.836, 2.84, 7.768], [6.588, 8.017, 8.725], [8.853, 1.144, 13.429], [6.633, 6.939, 7.52], [2.744, 8.244, 9.561], [5.746, 5.693, 7.032], [8.971, 5.848, 12.396], [9.728, 3.36, 6.214], [9.757, 9.96, 10.594], [1.485, 5.303, 15.654], [7.892, 8.933, 8.57], [1.803, 0.15, 11.585], [4.562, 0.267, 6.642], [6.863, 2.815, 7.708], [6.593, 7.665, 11.757], [3.144, 3.261, 11.448], [8.059, 4.556, 12.786], [6.476, 7.343, 10.165], [1.737, 2.535, 6.309], [1.404, 1.349, 7.385], [3.181, 6.99, 6.888], [0.689, 6.169, 10.226], [0.522, 5.616, 8.717], [4.098, 9.515, 7.509], [8.995, 9.092, 15.137], [7.357, 1.304, 12.797], [2.936, 9.624, 8.661], [5.341, 8.984, 8.398], [10.031, 4.957, 6.339], [10.062, 1.408, 12.376], [1.696, 6.51, 6.487], [0.294, 0.624, 11.141], [3.511, 8.75, 10.939], [3.471, 5.426, 13.201], [3.284, 7.019, 8.523], [5.412, 4.876, 8.394], [3.302, 10.074, 11.883], [0.52, 1.656, 9.897], [8.015, 7.168, 12.314], [1.871, 3.975, 7.077], [0.658, 2.794, 15.579], [6.883, 3.196, 6.113], [2.481, 4.525, 12.268], [1.734, 3.789, 14.955], [3.531, 8.483, 6.386], [1.468, 3.891, 13.348], [0.426, 2.668, 5.353], [4.774, 6.204, 13.756], [5.512, 3.273, 8.508], [0.095, 1.511, 8.34], [9.768, 5.919, 10.947], [6.364, 9.21, 12.085], [1.819, 5.408, 11.107], [4.462, 7.453, 14.849], [6.562, 4.777, 5.984], [4.542, 0.811, 11.494], [10.24, 7.942, 15.382], [8.584, 10.16, 9.408], [9.449, 0.382, 8.243], [4.343, 6.039, 6.308], [8.344, 2.953, 5.505], [4.565, 2.531, 11.405], [5.402, 2.801, 10.047], [5.407, 6.816, 12.428], [0.892, 5.282, 7.179], [4.426, 1.811, 6.266], [4.299, 2.592, 7.689], [5.72, 2.302, 5.418], [7.369, 1.741, 23.217], [0.32, 2.867, 19.436], [2.116, 0.597, 23.636], [0.402, 7.934, 19.496], [3.868, 1.748, 23.216], [5.711, 9.404, 19.972], [6.171, 7.817, 16.158], [2.113, 5.851, 23.644], [0.366, 3.001, 21.638], [9.116, 8.291, 23.586], [5.676, 6.836, 19.837], [0.499, 9.378, 18.011], [3.892, 2.751, 19.554], [5.621, 0.597, 23.64], [3.986, 4.017, 17.801], [3.194, 3.252, 15.274], [2.324, 9.348, 16.011], [7.494, 2.524, 19.51], [9.262, 1.544, 19.932], [0.364, 5.526, 21.83], [3.864, 7.001, 23.214], [9.346, 0.306, 18.247], [9.117, 9.658, 22.108], [5.532, 5.342, 18.454], [7.372, 7.96, 19.482], [5.393, 4.184, 20.07], [8.832, 5.04, 18.073], [7.414, 0.922, 18.175], [9.114, 5.849, 23.647], [0.365, 1.744, 23.217], [5.618, 9.662, 22.111], [5.567, 1.611, 19.622], [5.616, 5.853, 23.644], [2.053, 9.345, 19.986], [7.05, 6.445, 17.574], [2.229, 4.136, 19.849], [7.369, 0.276, 21.819], [5.616, 3.039, 23.591], [9.117, 3.036, 23.6], [2.115, 9.665, 22.108], [2.113, 8.292, 23.58], [0.365, 8.252, 21.627], [7.367, 6.998, 23.216], [0.365, 0.279, 21.822], [9.116, 4.408, 22.125], [7.376, 2.999, 21.638], [5.612, 8.293, 23.586], [2.135, 6.78, 19.731], [3.867, 8.253, 21.628], [9.129, 2.826, 17.677], [2.172, 5.457, 18.124], [3.996, 6.629, 17.882], [5.196, 9.605, 16.042], [5.587, 0.036, 18.162], [9.138, 6.801, 19.219], [7.371, 8.248, 21.63], [3.865, 5.525, 21.831], [0.584, 1.361, 18.002], [3.87, 0.279, 21.824], [5.616, 4.413, 22.122], [2.118, 3.038, 23.592], [6.844, 8.895, 17.791], [9.05, 4.101, 19.974], [5.925, 2.755, 15.694], [0.364, 7.0, 23.214], [3.854, 9.391, 18.257], [3.884, 7.944, 19.582], [9.115, 0.592, 23.638], [9.084, 9.318, 19.797], [7.368, 5.525, 21.83], [2.113, 4.412, 22.12], [3.868, 3.001, 21.634], [7.678, 8.167, 15.045], [4.361, 2.795, 16.415], [3.775, 9.175, 15.024], [10.104, 6.058, 13.512], [7.059, 4.027, 18.193], [0.976, 8.455, 16.549], [5.375, 3.058, 12.669], [3.536, 9.781, 13.425], [10.388, 6.035, 15.177], [6.514, 0.323, 11.582], [6.747, 3.484, 13.982], [2.262, 1.573, 19.772], [8.663, 2.298, 14.623], [3.938, 1.429, 17.589], [2.23, 0.18, 18.33], [9.227, 4.936, 16.026], [0.384, 4.551, 18.227], [5.844, 5.333, 14.601], [9.532, 3.085, 15.974], [9.079, 10.032, 16.419], [0.961, 7.024, 17.564]]}, "structure_after_r2SCAN": {"cell_angstrom": [10.5, 10.5, 29.0], "elements": "O O O O O Si Si O Si Si Si Si O O O O O O Si O O O Si O Si Si O Si Si O O O O O O Si O O O O Si O O O O Si Si Si O O O Si Si Si O O O O O O O Si O O O Si O O Si Si O O Hf Hf O Hf Hf O Hf O O O O O Hf O O O O Hf O O Hf Hf Hf Hf Hf O Hf O O Hf Hf O O O O O O O O Hf O O Hf O Hf O O O O O Hf O O Hf O O O O O Hf O O O O Hf O Hf O O O Hf O O Al Al O O Al O O Al Al Zr O O O Zr O O O Al O O", "tags": "111000101010110100111100010011000101110011101011010100111101110001110000212121122211121111122121111122212111222222222221211111122122211121121222111111111111111111111", "positions_angstrom": [[7.366, 0.42, 10.076], [1.273, 7.697, 10.047], [8.885, 9.918, 13.551], [3.056, 2.138, 5.475], [9.836, 2.84, 7.768], [6.588, 8.017, 8.725], [8.734, 0.998, 13.242], [6.633, 6.939, 7.52], [2.731, 8.23, 9.541], [5.746, 5.693, 7.032], [9.005, 5.733, 12.396], [9.728, 3.36, 6.214], [9.77, 9.906, 10.547], [1.614, 4.633, 15.466], [7.892, 8.933, 8.57], [1.78, 0.104, 11.538], [4.562, 0.267, 6.642], [6.863, 2.815, 7.708], [6.62, 7.558, 11.748], [3.147, 3.184, 11.157], [8.021, 4.467, 12.726], [6.525, 7.303, 10.149], [1.737, 2.535, 6.309], [1.404, 1.349, 7.385], [3.181, 6.99, 6.888], [0.676, 6.16, 10.214], [0.522, 5.616, 8.717], [4.098, 9.515, 7.509], [8.876, 8.881, 14.785], [7.235, 1.294, 12.643], [2.936, 9.624, 8.661], [5.341, 8.984, 8.398], [10.031, 4.957, 6.339], [10.003, 1.339, 12.306], [1.696, 6.51, 6.487], [0.282, 0.581, 11.09], [3.512, 8.703, 10.918], [3.466, 5.169, 13.091], [3.284, 7.019, 8.523], [5.412, 4.876, 8.394], [3.28, 10.048, 11.814], [0.52, 1.653, 9.893], [8.043, 7.065, 12.336], [1.871, 3.975, 7.077], [0.606, 2.26, 15.248], [6.883, 3.196, 6.113], [2.464, 4.348, 12.097], [1.74, 3.19, 14.632], [3.531, 8.483, 6.386], [1.474, 3.536, 13.076], [0.426, 2.668, 5.353], [4.688, 6.063, 13.636], [5.512, 3.273, 8.508], [0.095, 1.511, 8.34], [9.765, 5.885, 10.938], [6.343, 9.104, 12.069], [1.8, 5.371, 11.072], [4.24, 7.327, 14.616], [6.562, 4.777, 5.984], [4.525, 0.746, 11.386], [10.16, 7.858, 14.871], [8.589, 10.142, 9.387], [9.449, 0.382, 8.243], [4.343, 6.039, 6.308], [8.344, 2.953, 5.505], [4.566, 2.466, 11.298], [5.502, 2.741, 10.023], [5.432, 6.643, 12.35], [0.892, 5.282, 7.179], [4.426, 1.811, 6.266], [4.299, 2.592, 7.689], [5.72, 2.302, 5.418], [7.255, 1.283, 22.867], [0.222, 2.438, 19.094], [2.002, 0.139, 23.286], [0.259, 7.512, 19.216], [3.754, 1.29, 22.866], [5.621, 8.942, 19.646], [6.081, 7.431, 15.86], [1.999, 5.393, 23.294], [0.252, 2.543, 21.288], [9.002, 7.833, 23.236], [5.548, 6.386, 19.475], [0.374, 8.869, 17.701], [3.782, 2.322, 19.196], [5.507, 0.139, 23.29], [3.848, 3.596, 17.393], [3.158, 2.506, 14.833], [2.217, 9.188, 15.83], [7.394, 2.111, 19.182], [9.154, 1.126, 19.612], [0.25, 5.068, 21.479], [3.75, 6.543, 22.864], [9.214, -0.155, 17.97], [9.003, 9.2, 21.757], [5.436, 4.909, 18.066], [7.246, 7.503, 19.144], [5.262, 3.774, 19.696], [8.737, 4.649, 17.788], [7.326, 0.555, 17.84], [9.0, 5.391, 23.297], [0.251, 1.286, 22.867], [5.503, 9.204, 21.761], [5.476, 1.195, 19.328], [5.502, 5.395, 23.293], [1.936, 8.911, 19.664], [6.994, 6.064, 17.31], [2.171, 3.721, 19.488], [7.254, -0.182, 21.469], [5.501, 2.581, 23.241], [9.003, 2.578, 23.249], [2.001, 9.207, 21.758], [1.999, 7.834, 23.23], [0.251, 7.794, 21.277], [7.253, 6.54, 22.866], [0.251, -0.179, 21.471], [9.002, 3.95, 21.774], [7.261, 2.541, 21.288], [5.498, 7.835, 23.236], [1.934, 6.4, 19.141], [3.753, 7.795, 21.278], [9.11, 2.47, 17.436], [2.094, 4.99, 17.601], [3.905, 6.214, 17.518], [5.161, 9.336, 15.84], [5.528, -0.378, 17.873], [9.075, 6.393, 18.901], [7.257, 7.79, 21.28], [3.751, 5.067, 21.481], [0.457, 0.883, 17.712], [3.755, -0.179, 21.474], [5.502, 3.955, 21.771], [2.004, 2.58, 23.241], [6.828, 8.512, 17.493], [8.944, 3.688, 19.665], [5.873, 2.576, 15.47], [0.25, 6.542, 22.863], [3.774, 8.974, 17.974], [3.759, 7.49, 19.22], [9.001, 0.134, 23.287], [8.964, 8.884, 19.513], [7.254, 5.067, 21.48], [1.999, 3.954, 21.77], [3.754, 2.543, 21.284], [7.562, 7.94, 14.804], [4.291, 2.354, 16.082], [3.704, 9.039, 14.87], [10.19, 5.736, 13.485], [6.983, 3.617, 17.874], [0.815, 8.222, 16.109], [5.259, 3.025, 12.615], [3.531, 9.814, 13.354], [10.551, 5.679, 15.16], [6.426, 0.204, 11.49], [6.77, 3.263, 13.82], [2.164, 1.153, 19.425], [8.554, 2.075, 14.476], [3.877, 1.02, 17.28], [2.124, -0.27, 17.996], [9.271, 4.545, 15.798], [0.303, 4.207, 17.972], [5.76, 5.388, 14.666], [9.56, 2.725, 15.762], [9.019, 9.815, 16.076], [0.813, 6.541, 16.699]]}, "run_times": ["melt and quench of 2 cells with the learned potential PET-MAD, 64 runs (165 atoms): 2,112 to 6,407 s each on 4 vCPUs (AMD EPYC, Intel Xeon).", "r²SCAN relaxation, 128 runs (165 atoms): 99 to 1,020 s each on 16 vCPUs (AMD EPYC, Intel Xeon).", "HSE06 single point, 3 runs (165 atoms): 383 to 416 s each on 16 vCPUs (AMD EPYC)."]}